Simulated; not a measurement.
{"property": "energy of a planar fault", "host": "TiAl", "host_structure": "L1₀", "fault": "superlattice intrinsic stacking fault on (1 1 1), with a shift of 1/6[1 1 -2]", "condition": "−3% of normal strain", "series": ["The superlattice intrinsic stacking fault on (1 1 1), with a shift of 1/6[1 1 -2] in L1₀ TiAl, by normal strain"], "definition": "The energy is the excess over the perfect crystal, for each unit of the fault's area. The strain lies along the normal, with the plane's lattice held, and the crystal free to shear. Every functional's energy is at r²SCAN's constant normal stress, and counts the work done against that, which is most of the strain's effect, so their agreement on it says little.", "method": "r²SCAN, with plane waves and PAW, in a periodic cell of 20 atoms with no vacuum, and one fault in its 22 Å. Its structure was searched for in the unstrained neutral crystal. The learned potential PET-MAD relaxed 4 shaken starts, and 4 in cells doubled in the plane. r²SCAN relaxed the ideal structure, the potential's lowest and a shake of the best, with the atoms and the cell's third vector free. No atom was added or removed. The best was then shaken and relaxed again with the normal strain, so a quite different form that this favours would be missed. The plane waves faded out smoothly about a cutoff of 360 eV, with Gaussian smearing of 0.2 eV, and energies are taken to zero width. It was relaxed on 15×8×2 k-points, and its energy is on 29×17×4. The DFT code's search for lower electronic states ran on each final structure, and included magnetic ones. PBEsol, RPBE and LDA repeated it as single points on r²SCAN's structures, at 330, 330 and 330 eV. The structures were scaled by 0.994 for PBEsol, 1.012 for RPBE and 0.984 for LDA, which brings the pure host to that functional's own volume. There is no spin–orbit coupling, and no vibration or temperature. Neighbours are listed out to 3.43 Å, or to 1.22 times the nearest one's distance if that is more.", "known_errors": "This method missed its check against measurements. On 15 faults in eight ordered metals the median error was 41% (57 mJ/m²), 13 were too high, seven of them twofold or more, and only 52 of 75 pairs were in the right order. Cells half as long again moved 14 faults' energies by 1.2 mJ/m² (0.5%) on average, and at most by 9 (2.5%). A search with about three times the starts changed none of 19 boundaries drawn at random. A metal's expansion is an estimate, corrected by the finer mesh's stress and a guessed stiffness, and can differ by 0.05 Å from its relaxed structure's. The effect of strain or of carriers hasn't been checked against measurements.", "fault_energy_mJ_per_m2": {"r2SCAN": 168, "PBEsol": 133, "RPBE": 143, "LDA": 132}, "agreement": "The methods agree on the sign. They span 36, or 25% of their mean size.", "at_the_fault_r2SCAN": {"energy_for_each_cell_of_the_plane_meV": 145.5, "area_of_that_cell_ang2": 13.9, "on_the_coarser_mesh_mJ_per_m2": 167, "expansion_along_the_normal_ang": -0.04, "nearest_inequivalent_atoms": [{"element": "Ti", "height_ang": -3.37, "neighbours_ang": "1 Ti at 2.715, 1 Ti at 2.727, 2 Al at 2.794, 2 Al at 2.804, 2 Ti at 2.812, 2 Al at 2.833, 2 Al at 2.852", "bader_charge_e": 0.72}, {"element": "Al", "height_ang": -3.35, "neighbours_ang": "1 Al at 2.734, 1 Al at 2.750, 2 Ti at 2.767, 2 Ti at 2.798, 2 Al at 2.812, 2 Ti at 2.833, 2 Ti at 2.852", "bader_charge_e": -0.64}, {"element": "Ti", "height_ang": -1.15, "neighbours_ang": "1 Ti at 2.727, 1 Ti at 2.754, 2 Al at 2.767, 2 Al at 2.785, 2 Ti at 2.812, 2 Al at 2.838, 2 Al at 2.847", "bader_charge_e": 0.71}, {"element": "Al", "height_ang": 1.08, "neighbours_ang": "1 Al at 2.708, 1 Al at 2.734, 2 Ti at 2.785, 2 Ti at 2.804, 2 Al at 2.812, 2 Ti at 2.838, 2 Ti at 2.847", "bader_charge_e": -0.77}, {"element": "Ti", "height_ang": 1.12, "neighbours_ang": "1 Ti at 2.727, 1 Ti at 2.754, 2 Al at 2.767, 2 Al at 2.785, 2 Ti at 2.812, 2 Al at 2.838, 2 Al at 2.847", "bader_charge_e": 0.71}, {"element": "Al", "height_ang": 3.32, "neighbours_ang": "1 Al at 2.734, 1 Al at 2.750, 2 Ti at 2.767, 2 Ti at 2.798, 2 Al at 2.812, 2 Ti at 2.833, 2 Ti at 2.852", "bader_charge_e": -0.64}, {"element": "Ti", "height_ang": 3.34, "neighbours_ang": "1 Ti at 2.715, 1 Ti at 2.727, 2 Al at 2.794, 2 Al at 2.804, 2 Ti at 2.812, 2 Al at 2.833, 2 Al at 2.852", "bader_charge_e": 0.72}]}, "perfect_crystal_r2SCAN": {"space_group": "P4/mmm (123)", "unstrained_cell_to_which_the_indices_refer": {"a_ang": 3.977, "b_ang": 3.977, "c_ang": 4.062, "alpha": 90.0, "beta": 90.0, "gamma": 90.0}, "bulk_modulus_at_fixed_shape_and_sites_GPa": 121, "stress_xx_yy_zz_GPa_tension_positive": [-2.3, -1.2, -8.5], "atoms": [{"element": "Ti", "neighbours_ang": "2 Ti at 2.746, 4 Al at 2.792, 2 Ti at 2.812, 4 Al at 2.843", "bader_charge_e": 0.75}, {"element": "Al", "neighbours_ang": "2 Al at 2.746, 4 Ti at 2.792, 2 Al at 2.812, 4 Ti at 2.843", "bader_charge_e": -0.75}]}, "structure_r2SCAN": {"space_group": "P2/m (10)", "cell_ang": [[2.812, 0.0, 0.0], [0.0, 4.941, 0.0], [0.0, 2.229, 22.388]], "atoms_ang": ["Ti 0.001 3.376 1.145", "Al 1.407 0.906 1.144", "Ti 0.001 1.790 3.384", "Al 1.407 4.265 3.389", "Ti 0.001 5.159 5.637", "Al 1.407 2.693 5.624", "Ti 0.001 3.602 7.861", "Al 1.407 1.121 7.881", "Ti 0.001 2.025 10.086", "Al 1.407 4.490 10.118", "Ti 0.001 3.595 12.349", "Al 1.407 6.070 12.317", "Ti 0.001 2.018 14.574", "Al 1.407 4.499 14.554", "Ti 0.001 5.402 16.798", "Al 1.407 2.927 16.810", "Ti 0.001 3.830 19.050", "Al 1.407 6.296 19.045", "Ti 0.001 2.243 21.290", "Al 1.407 4.714 21.290"]}, "notes_on_the_results": {"doubts": ["For 1 of the structures r²SCAN's search found a state with moments on most atoms of an element, of up to 0.6 μB, and up to 1.7 meV an atom lower. The host isn't a magnet, so that was taken as the functional's error, and the state without spin is given."]}, "run_times": ["r²SCAN relaxation of the perfect crystal, in the DFT code (2 atoms): 26 s on 8 vCPUs (AMD EPYC).", "a search of a boundary's structures on the learned potential PET-MAD (20 atoms): 29 s on 16 vCPUs (Intel Xeon).", "r²SCAN relaxation of a fault, with single points of it and of the perfect crystal, in the DFT code (20 atoms): 1,190 s on 16 vCPUs (AMD EPYC).", "r²SCAN relaxation of a fault under its strain or carriers, with single points of it and of the perfect crystal, in the DFT code (20 atoms): 2,533 s on 16 vCPUs (Intel Xeon).", "PBEsol search for the perfect crystal's volume, in the DFT code (2 atoms): 9 s on 8 vCPUs (AMD EPYC).", "PBEsol single points on r²SCAN's structures, in the DFT code (20 atoms): 188 s on 16 vCPUs (Intel Xeon).", "RPBE search for the perfect crystal's volume, in the DFT code (2 atoms): 12 s on 8 vCPUs (AMD EPYC).", "RPBE single points on r²SCAN's structures, in the DFT code (20 atoms): 224 s on 16 vCPUs (Intel Xeon).", "LDA search for the perfect crystal's volume, in the DFT code (2 atoms): 6 s on 8 vCPUs (AMD EPYC).", "LDA single points on r²SCAN's structures, in the DFT code (20 atoms): 382 s on 16 vCPUs (Intel Xeon)."]}